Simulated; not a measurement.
{"formula": "Tb2RhSi3", "space_group": "P6_3/mmc", "property": "orbital make-up of the electronic states", "method": {"name": "r²SCAN, with Löwdin's projections of the states", "program": "our DFT code", "known_error": "In our tests on 61 crystals, our DFT code and VASP agreed within 0.05 eV on a centre and 1 point on a share nine times in ten, but another choice of orbitals often changes a share by 10 to 60% of itself, and typically moves a centre by 0.1 eV, or by 0.3 for an early metal's d and 0.7 for a metal's p."}, "notes": ["Our DFT code projects the states on free atoms' orbitals, made orthogonal by Löwdin's method, and our own script averages over energy, so counts and shares are approximate.", "A shell's centre is the mean energy of the middle 80% of its filled states, over all its element's atoms, and its marks are the means around their 10% and 90% points. Its count includes its share of the bonds, so a formally empty shell has one too.", "Energies are from the Fermi level, and states are counted down to −12 eV, or −17 for Tb 5d and Si 3p. A shell may have gaps between its marks, so its centre is a mean and needn't be a level. Weight in a distant band can pull a mark far out, and the centre too.", "Densities of states are of both spins, and are converged to about 5%, except beside narrow peaks and in dips. Those at the Fermi level are averaged over about 0.1 eV, so beside a steep edge they take in its tail.", "The rest of the states lies in shells that aren't named, such as most elements' outer s, or in no orbital, as between the atoms. Most metals' empty p shells aren't projected on, so their neighbours' counts and shares take in part of that weight.", "The d shell of Tb is wide enough to take in part of the neighbours' states, so its weight in the filled states and at the Fermi level can be too high.", "The remaining notes are on the crystal's structure and ground state.", "Tb is calculated as trivalent, with its 4f electrons held in the core, so their moment and levels are left out. Its PAW file is pslibrary's, regenerated with an added f projector that was set by agreement with VASP."], "values": {"filled_shells": {"Tb 5d": {"electrons_per_atom": 2.2, "centre_eV": -2.71, "lower_mark_eV": -7.7, "upper_mark_eV": -0.5}, "Rh 4d": {"electrons_per_atom": 8.4, "centre_eV": -2.77, "lower_mark_eV": -4.5, "upper_mark_eV": -1.1}, "Si 3p": {"electrons_per_atom": 2.9, "centre_eV": -3.47, "lower_mark_eV": -7.2, "upper_mark_eV": -1.0}}, "states_at_the_fermi_level_per_eV_per_atom": 0.25, "mean_states_per_eV_per_atom_in_ranges_from_the_fermi_level": {"−1.5 to 0 eV": 0.52, "−0.3 to 0 eV": 0.3, "0 to 0.3 eV": 0.25, "0 to 1.5 eV": 0.32}, "shares_at_the_fermi_level_percent": {"Tb 5d": 43, "Si 3p": 29, "Rh 4d": 18, "the rest": 10}, "states_at_the_fermi_level_per_eV_per_atom_of_its_element": {"Tb 5d": 0.33, "Rh 4d": 0.28, "Si 3p": 0.15}}, "structure": {"cell": {"a": 8.147, "c": 7.971}, "sites": [["Tb", "2b", 0, 0, 0.25], ["Tb", "6h", 0.493, 0.986, 0.25], ["Rh", "4f", "1/3", "2/3", 0.5284], ["Si", "12k", 0.1671, 0.3342, 0.0003]], "relaxed_in": "r²SCAN", "starting_structure": "a calculated one from the Materials Project"}, "ground_state": {"method": "r²SCAN", "program": "our DFT code", "energy_above_hull_meV_per_atom": 0, "magnetic_order_without_4f_moments": "none"}, "notes_on_the_results": {"notes": ["Within 1.5 eV of the Fermi level the density of states, per eV and atom and averaged over about 0.1 eV, is highest (0.81) at the lower end of that range. Within 1.5 eV of the Fermi level it is lowest (0.24) at +0.25 eV."]}, "run_times": {"this_property": ["Our DFT code, r²SCAN single point with density of states (24 atoms, 5×5×5 k-mesh, 900-point k-mesh for the density of states): 42 s on 16 vCPUs (AMD EPYC)."]}}